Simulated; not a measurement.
{"formula": "NbV2Ir3", "space_group": "P4/mmm", "property": "magnetocrystalline anisotropy and orbital moments", "method": {"name": "r²SCAN with spin–orbit coupling, in the projected form, by second variation, summed by tetrahedra", "program": "dft", "known_error": "On 20 ferromagnetic metals in our tests, given their measured structures and orders, it had the measured easy direction for 16 and the anisotropy constant within a factor of two for 10, but another order can reverse its sign. r²SCAN has no unique form for spins that can tilt. On 60 random magnets with small cells, in the DFT code but with smearing, older PAW data and coarser k-meshes, the spin–orbit part in its multicollinear form, which we trust less, differed from the projected form's by a median of 21%, and had the other sign for 6. In the projected form, second variation came within 10% of self-consistent runs for 56 of the 58 of those that had both."}, "notes": ["The anisotropy field is 2K/M, the magnetic hardness is √(K/μ₀M²), and the bound on the energy product is for a coercivity as large as that field.", "With so heavy an element, second variation can be a third off a self-consistent result.", "The anisotropy is for 0 K, and includes the dipolar energy. We haven't tested the orbital moments against measurements.", "An element's sites are numbered as they come in the structure.", "The remaining notes are on the crystal's structure and ground state.", "r²SCAN can give a metal moments that are too large, or that the real one lacks, and can choose the wrong order."], "caution": "The crystal's structure or ground state is in some doubt; see the notes after the results.", "structure": {"cell": {"a": 2.801, "c": 11.051}, "sites": [["Nb", "1a", 0, 0, 0], ["V", "2g", 0, 0, 0.3379], ["Ir", "1d", 0.5, 0.5, 0.5], ["Ir", "2h", 0.5, 0.5, 0.1846]], "relaxed_in": "r²SCAN", "starting_structure": "a calculated one from the Alexandria database"}, "values": {"anisotropy_constant_MJ_per_m3": 1.41, "anisotropy_energy_meV_per_magnetic_atom": 0.38, "easy_axis": "c", "direction_is_clear_of_the_k_point_error": true, "anisotropy_field_T": 16, "magnetic_hardness_parameter": 5.91, "bound_on_the_energy_product_kJ_per_m3": 10, "spin_magnetisation_T": 0.22, "orbital_moments_μB": {"spins along c": {"Nb": -0.003, "V": 0.057, "Ir1": 0.002, "Ir2": 0.002}, "spins along a": {"Nb": -0.008, "V": 0.015, "Ir1": 0.017, "Ir2": 0.012}}}, "ground_state": {"method": "r²SCAN", "program": "dft", "energy_above_hull_meV_per_atom": 43, "magnetic_order": "ferromagnetic", "kind_of_order_is_decided_in_this_method": false}, "notes_on_the_results": {"notes": ["Spin–orbit coupling is added to the collinear state by second variation. In r²SCAN the spin moments within atomic spheres are V 0.76 μB.", "The easy axis is c. Spins at right angles to it, along a, cost 0.380 meV per magnetic atom more, so K = 1.41 MJ/m³, to within about 0.11 from the k-points and how they are summed.", "In meV per magnetic atom, the energy along a less that along c is made of +0.347 from spin–orbit coupling in second variation with smearing, +0.040 from removing the smearing and −0.007 from the dipolar fields between the atoms (without a sample's shape). Half the change in each element's spin–orbit energy is Nb +0.012, V −0.073, Ir +0.392. That splits what two elements cause together equally between them, and would add up to the first part if second order were exact.", "Orbital moments are means over a site's atoms, projected on orthogonalised (Löwdin) atomic orbitals, in second variation, and positive where parallel to the atom's spin.", "The dipolar part is summed over the spin density of the run without spin–orbit coupling. It leaves out each atom's field on itself, taking an atom to be all the points that lie nearest to it.", "In its projected form, r²SCAN sees the spin density only along the direction that is being tested, so a tilt of the spins away from that direction has no exchange field.", "The finest k-mesh has 18,252 points. The directions' energies are summed on it by tetrahedra, which have no smearing but converge more slowly with the k-mesh. The density, the spin and orbital moments and the elements' shares have a Gaussian smearing of 0.1 eV. The PAW data and the cutoff, of 627 eV, are the defaults of the DFT code.", "The remaining notes are on the crystal's structure and ground state.", "The magnetic order is undecided, since the lowest states are too close to rank with confidence."]}, "run_times": {"this_property": ["r²SCAN single point (6 atoms, 676 k-points, spin-polarised): 26 s on 4 vCPUs (Intel Xeon).", "NumPy and SciPy, dipolar sum over the spin density: 4 s on 4 vCPUs (Intel Xeon).", "r²SCAN single point with force-theorem magnetic anisotropy, continued from the converged state, 2 runs (6 atoms, 676 k-points, spin-polarised): 3.8 min (5,408-point k-mesh for the non-self-consistent bands) and 8.6 min (18,252-point k-mesh for the non-self-consistent bands) on 4 vCPUs (Intel Xeon).", "Together these used 51 vCPU-minutes."]}}